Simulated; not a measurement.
{"formula": "PbBi2Nb2O9", "space_group": "I4/mmm", "property": "refractive index and optical absorption", "method": {"name": "r²SCAN by independent particles, moved to HSE06's gap, without excitons, local fields, phonons or spin–orbit coupling", "program": "dft", "known_error": "In our tests on 54 crystals with direct gaps over 1.2 eV, it missed the refractive index measured below the gap by 3% on average, while Abbe numbers were about a quarter too high, and absorption near the edge was often only half the measured."}, "notes": ["If p, d or f levels of Pb and Bi form a band edge, spin–orbit coupling mixes them, which can brighten a weak or forbidden transition, though not one that parity forbids, and can shrink the spread between polarisations.", "The onsets share the error of HSE06's gap. In our tests on 25 oxides of early transition metals to which it gave 2 to 4 eV, HSE06 missed the measured gap, mostly an edge of absorption, by 0.4 eV on average, and was usually too wide.", "Coordinates of k are in the reciprocal axes of the conventional cell.", "The remaining notes are on the crystal's structure and ground state.", "A real form can lie above another if it is made at high pressure or temperature. DFT can also misrank two forms, as r²SCAN puts rutile above anatase, and hcp Co above bcc.", "The gap in r²SCAN is typically 20 to 30% too narrow, by our tests."], "caution": "Some of these results are doubtful; see the notes after them.", "structure": {"cell": {"a": 3.917, "c": 24.678}, "sites": [["Pb", "2a", 0, 0, 0], ["Bi", "4e", 0, 0, 0.2007], ["Nb", "4e", 0, 0, 0.4119], ["O", "2b", 0, 0, 0.5], ["O", "4d", 0, 0.5, 0.25], ["O", "4e", 0, 0, 0.3363], ["O", "8g", 0, 0.5, 0.0803]], "relaxed_in": "r²SCAN", "starting_structure": "a calculated one from the Materials Project"}, "values": {"refractive_index_at_long_wavelengths": 2.43, "electronic_permittivity": 5.91, "refractive_index_at_589_nm": 2.53, "refractive_index_at_589_nm_by_polarisation": {"across c": 2.56, "along c": 2.48}, "birefringence_at_long_wavelengths": 0.071, "birefringence_at_589_nm": 0.081, "abbe_number": null, "onset_of_direct_absorption_at_1_per_μm_eV": 4.02, "onset_above_band_gap_eV": 1.62, "onset_of_direct_absorption_at_10_per_μm_eV": 4.27, "direct_absorption_at_589_nm_per_μm": 0, "efficiency_of_an_ideal_solar_cell_0.5_μm_thick_by_direct_absorption_percent": 0.1}, "ground_state": {"method": "r²SCAN", "program": "dft", "energy_above_hull_meV_per_atom": 29, "magnetic_order": "none"}, "notes_on_the_results": {"notes": ["Every transition is moved up by 0.85 eV, which makes the least direct gap 3.51 eV, as in HSE06. The band gap in HSE06 is 2.39 eV, and without phonons nothing is absorbed between the two.", "The transition across r²SCAN's least direct gap, at a point near k = (0, 0, 0.67), is forbidden or nearly so: its Kane energy 2|p|²/m is under 0.01 eV. The first transition at that point whose mean Kane energy is 1 eV or more lies 0.59 eV higher.", "Direct absorption that is under 1 per μm, but can still matter in a thick piece, begins at the least direct gap of 3.51 eV.", "Some polarisation reaches 1 per μm at 3.97 eV, and at 4.07 eV all of them do, a spread of 0.10 eV. By axis, it is first reached at 4.07 eV across c and 3.97 eV along c.", "Up to 11 eV, the mean ε₂, smoothed, has peaks of 11 at 6.0 eV, 6.6 at 8.7 eV and 5.5 at 9.9 eV.", "The mean index rises by 0.0755 from 656 to 486 nm, for an Abbe number of 20.3, which doesn't count, since with phonons the crystal would absorb some of that light across its indirect gap.", "Sunlight (AM1.5G) offers 7.6 mA/cm² above the band gap of 2.39 eV, of which a film 500 nm thick on a mirror, with no reflection at its front, absorbs 0.0 by direct transitions. With only the radiative loss of a perfect absorber with that gap, a film's efficiency would be 0.1%. With so indirect a gap a real film also absorbs with a phonon's help, as silicon does, and could be far more efficient.", "The remaining notes are on the crystal's structure and ground state.", "Another structure of this formula, one from the Materials Project in space group Cmc2_1, lies 29 meV per atom below the crystal."]}, "run_times": {"this_property": ["HSE06 single point with band energies (14 atoms, 49 k-points, bands at 3 k-points): 18 s on 16 vCPUs (AMD EPYC).", "r²SCAN single point with independent-particle optics, 2 runs (14 atoms, 100 k-points): 15 s (1 k-point for the optics, 33 empty bands) and 2.6 min (52 empty bands) on 4 vCPUs (AMD EPYC).", "Together these used 16 vCPU-minutes."]}}